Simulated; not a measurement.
{"what": "Modifying a surface, as before an etch: O replaced by 2 Cl, on bare amorphous InGaZnO₄", "coverage": "7 exchanges in the cell, which is 6.0 per nm²", "series": "The coverage changes, through 1, 2, 4, 7 and 9 in the cell.", "method": "Plane-wave PAW DFT in our DFT code, with a smooth cutoff centred on 570 eV, a Γ-centred 2×2 mesh, a dipole correction, and Gaussian smearing of 0.02 eV, extrapolated to zero. Slabs and gases were relaxed in r²SCAN+rVV10. RPBE, rev-vdW-DF2 and HSE06 are single points on the r²SCAN+rVV10 structures and lattice, and of those only rev-vdW-DF2 has dispersion. The cell keeps the untreated lattice, so a modified layer can be strained. Energies have no zero-point, thermal or spin–orbit terms, and none is a barrier. Each slab's energy had a search for lower electronic states, spin-polarised ones included (a lighter one in HSE06). Each gas is the lowest of a few shapes, in each functional's own lowest spin, which needn't be the measured ground state.", "starting_surface": "Ga₁₂In₁₂Zn₁₂H₆O₅₁, over 116.4 Å². The slab was cut from a glass that the learned potential PET-MAD-S 1.6 quenched from the melt, and that r²SCAN+rVV10 relaxed to zero stress. Its lower part is held, and carries three split water molecules. That potential placed the water, and annealed the slab, and r²SCAN+rVV10 then chose among several forms. This is one patch of 1.2 nm² of one glass, whose sites differ from each other and from other patches'.", "search": "Basin hopping with short anneals, on the learned potentials PET-MAD-XS and PET-MAD-S (1.6), which have no spin, tried 12,004 structures, with the added atoms on the surface, in its bonds and beneath it. From the lowest, 400 more were tried on another learned potential. The lowest structures at a neighbouring coverage (after a further search) and with other added elements were also tried here, first on a learned potential. The structure shown was missed by this coverage's own search, and found by a further search from a neighbouring coverage's lowest. The surface's own atoms could move, but none was added or lost beyond the exchange, which fixes only the net composition. A structure didn't count if a molecule had come off, if two like added atoms had bonded, if one lay among the held atoms, or if it stood over 6 Å above the starting top. DFT calculated 24 of them and relaxed 22, with PET-MAD-S choosing the optimiser's steps. The lowest in this cell needn't be the real surface's form, nor one that it can reach.", "known_errors": "This surface's values haven't been checked against measurements. On elemental metals, r²SCAN+rVV10 overbound 14 measured adatoms by a mean 12% of their bonds (0.41 eV), and RPBE erred by 5%. Against nine measured enthalpies of reactions among main-group gases, the bare electronic energies were off by a mean 2% (0.16 eV) in r²SCAN+rVV10, 8% in RPBE, 5% in rev-vdW-DF2 and 2% in HSE06. Against four of tungsten's fluorides, which also lack spin–orbit coupling, r²SCAN+rVV10 overbound by a mean 7% (0.9 eV). Removal energies haven't been checked against measurements, and aren't etch rates. They can jump by several eV between coverages, with how well the hole heals. Of about 1,600 whose remaining atoms another calculation also reached, a fifth were over 10% lower with the rest in its lowest known form. RPBE's removal energies can be far below the others'. In one test each on Si, TiN and HfO₂, relaxing the slabs in RPBE at its own volume raised them by 1, 5 and 19% (up to 0.65 eV), which closed under a fifth of that difference. A second search, twice as hard and from another seed, ended over 0.05 eV a cell above or below the first in 3 of 78 plain overlayers, and in 33 of 76 rebuilt layers. Those 33 differed by a median 3% of the mean reaction energy (0.04 eV), and four by over 10%. On the same structures and one k-point, VASP differed from our DFT code by a mean 0.7% in both 173 reaction energies (0.01 eV) and 100 removal energies (0.03 eV). Lower structures can still have been missed. A rebuilt layer's shift of levels depends on the structure that its search ended in, which all the methods share. In 76 such layers a second search moved it by a mean 22% (0.24 eV) in r²SCAN+rVV10, and by up to 2 eV, with a change of sign. It moved 78 plain overlayers' shifts by a mean 4%, and seven of those by 0.05 to 0.5 eV.", "lowest_structure_in_r²SCAN+rVV10": "Back bonds broken in the cell, besides those of the atoms that were exchanged: 5. Added atoms that lie beneath a neighbour: 3. Atoms other than H, N, O, S and halogens that lie over 1.2 Å from the starting places that they best match: 2 Ga (up to 5.6 Å; 1 lifted by over 1.5 Å, and at most 4.1), 1 In (up to 3.7 Å) and 2 Zn (up to 4.6 Å). New bonds among the surface's own atoms: 2 In–O, 2 Zn–O and 1 Ga–O.", "reaction_energies_eV (negative is downhill)": [{"reaction": "O(surface) + 2 HCl(g) → 2 Cl(surface) + H₂O(g)", "mean_from_the_starting_surface": {"r²SCAN+rVV10": -2.11, "RPBE": -1.55, "rev-vdW-DF2": -1.93, "HSE06": -1.91}, "methods_on_its_sign": "they agree", "mean_from_4_to_7_in_the_cell": {"r²SCAN+rVV10": -1.49, "RPBE": -1.38, "rev-vdW-DF2": -1.47, "HSE06": -1.55}}, {"reaction": "O(surface) + Cl₂(g) → 2 Cl(surface) + 1/2 O₂(g)", "mean_from_the_starting_surface": {"r²SCAN+rVV10": -1.54, "RPBE": -1.0, "rev-vdW-DF2": -1.23, "HSE06": -1.26}, "methods_on_its_sign": "they agree"}], "taking_off_an_atom": {"about": "The energy to take one atom of the surface into the gas, alone or with ligands from within 5 Å. PET-MAD-S ranked up to 12 unlike atoms that have enough within that reach, mostly with only their own and the nearest others, and DFT relaxed what the easiest of those left behind. That had no further search, so each value is an upper bound on its reaction's energy in this cell. A lone atom was taken from a modified site. Bonds and moves are net changes, since a like atom can drop into the hole. Only these products were tried.", "from_this_surface": [{"leaves_as": "InCl₃(g)", "its_unpaired_electrons_in_r²SCAN+rVV10": 0, "energy_eV": {"r²SCAN+rVV10": 0.98, "RPBE": -0.27, "rev-vdW-DF2": 0.77, "HSE06": 0.14}, "methods_on_the_sign": "they disagree, though the two with dispersion agree", "bonds_cut": {"In–O": 2, "In–Cl": 2, "Ga–Cl": 2}, "net_bonds_gained_by_the_rest": {"Ga–O": 1, "Ga–Cl": 1}, "its_ligands": "It had 3 of its 3 ligands, but by the net change it left 2 of those behind, and took 2 from other atoms.", "atoms_tried": 1, "largest_move_of_the_rest_Å": 3.43}, {"leaves_as": "GaCl₃(g)", "its_unpaired_electrons_in_r²SCAN+rVV10": 0, "energy_eV": {"r²SCAN+rVV10": 0.85, "RPBE": -0.24, "rev-vdW-DF2": 0.68, "HSE06": 0.17}, "methods_on_the_sign": "they disagree, though the two with dispersion agree", "bonds_cut": {"Ga–Cl": 1, "In–Cl": 1}, "net_bonds_gained_by_the_rest": {"In–Cl": 1, "In–O": -1}, "its_ligands": "It had 3 of its 3 ligands already.", "atoms_tried": 2, "largest_move_of_the_rest_Å": 1.56}, {"leaves_as": "ZnCl₂(g)", "its_unpaired_electrons_in_r²SCAN+rVV10": 0, "energy_eV": {"r²SCAN+rVV10": 2.34, "RPBE": 0.96, "rev-vdW-DF2": 1.96, "HSE06": 1.63}, "methods_on_the_sign": "they agree", "bonds_cut": {"Zn–O": 2, "Zn–Cl": 2, "Ga–Cl": 1}, "net_bonds_gained_by_the_rest": {"Zn–O": 1, "Ga–O": 1, "Ga–Cl": 1, "In–O": -1}, "its_ligands": "It had 2 of its 2 ligands, but by the net change it left 1 of those behind, and took 1 from other atoms.", "atoms_tried": 3, "largest_move_of_the_rest_Å": 3.6}]}, "the_modified_layer": {"about": "All in r²SCAN+rVV10, as means over each group. For the surface's own atoms, two numbers are the values before and after the modification. Bonds are judged by distance. A back bond joins two of the starting surface's atoms, other than H and terminal groups, and counts as broken once it's 25% longer or another atom has gone into it. ICOHP (more negative for a stronger covalent bond, and not a bond energy) and the bond order ICOBI come from our DFT code's own, still provisional projection, and compare only between bonds of the same elements. Bader's charges are left out where their basins are in doubt. Löwdin's depend on the projection, and show only trends.", "added_atoms": [{"atoms": "4 Cl, bonded to 1 Ga", "height_over_those_Å": 1.67, "Bader_charge_e": -0.57, "Löwdin_charge_e": -0.22, "Cl–Ga": {"length_Å": 2.123, "ICOHP_eV": -7.37, "ICOBI": 0.95}}, {"atoms": "2 Cl, bonded to 1 In", "height_over_those_Å": 1.18, "Bader_charge_e": -0.55, "Löwdin_charge_e": -0.24, "Cl–In": {"length_Å": 2.324, "range_Å": [2.3, 2.35], "ICOHP_eV": -5.91, "ICOBI": 0.85}}, {"atoms": "2 Cl, bonded to 1 In and 1 Zn", "height_over_those_Å": 1.18, "Bader_charge_e": -0.57, "Löwdin_charge_e": -0.34, "Cl–In": {"length_Å": 2.513, "ICOHP_eV": -3.97, "ICOBI": 0.54}, "Cl–Zn": {"length_Å": 2.258, "ICOHP_eV": -1.73, "ICOBI": 0.25}}, {"atoms": "1 Cl, bonded to 2 Zn, with at least one of those over 0.6 Å above it", "height_over_those_Å": 0.31, "Bader_charge_e": -0.62, "Löwdin_charge_e": -0.52, "Cl–Zn": {"length_Å": 2.306, "range_Å": [2.27, 2.34], "ICOHP_eV": -1.61, "ICOBI": 0.23}}, {"atoms": "1 Cl, bonded to 1 Ga, with at least one of those over 0.6 Å above it", "height_over_those_Å": -0.84, "Bader_charge_e": -0.57, "Löwdin_charge_e": -0.25, "Cl–Ga": {"length_Å": 2.122, "ICOHP_eV": -7.03, "ICOBI": 0.93}}, {"atoms": "1 Cl, bonded to 1 Ga and 1 In", "height_over_those_Å": 1.05, "Bader_charge_e": -0.58, "Löwdin_charge_e": -0.17, "Cl–In": {"length_Å": 2.584, "ICOHP_eV": -3.38, "ICOBI": 0.46}, "Cl–Ga": {"length_Å": 2.26, "ICOHP_eV": -5.08, "ICOBI": 0.64}}, {"atoms": "1 Cl, bonded to 2 Zn", "height_over_those_Å": 1.42, "Bader_charge_e": -0.57, "Löwdin_charge_e": -0.51, "Cl–Zn": {"length_Å": 2.238, "ICOHP_eV": -2.06, "ICOBI": 0.3}}, {"atoms": "1 Cl, bonded to 1 Ga and 1 Zn", "height_over_those_Å": 1.3, "Bader_charge_e": -0.57, "Löwdin_charge_e": -0.29, "Cl–Zn": {"length_Å": 2.301, "ICOHP_eV": -1.61, "ICOBI": 0.23}, "Cl–Ga": {"length_Å": 2.25, "ICOHP_eV": -5.47, "ICOBI": 0.66}}, {"atoms": "1 Cl, bonded to 1 Ga and 1 Zn, with at least one of those over 0.6 Å above it", "height_over_those_Å": 0.27, "Bader_charge_e": -0.58, "Löwdin_charge_e": -0.31, "Cl–Zn": {"length_Å": 2.292, "ICOHP_eV": -1.72, "ICOBI": 0.26}, "Cl–Ga": {"length_Å": 2.281, "ICOHP_eV": -4.93, "ICOBI": 0.6}}], "lowest_and_highest_added_atom_over_the_starting_top_Å": [-2.48, 4.85], "mean_distance_to_the_nearest_like_added_atom_Å": {"Cl": 3.41}, "the_surface's_atoms": [{"atoms": "2 Ga, bonded to 1 Cl of the added atoms", "rise_Å": -0.02, "Bader_charge_e": [1.91, 1.85], "change_of_Löwdin_charge_e": -0.2, "back_bonds_an_atom": {"before": 4.0, "kept": 3.0, "lost_in_the_exchange": 1.0}, "kept_back_bonds": {"to": "O", "length_Å": [1.878, 1.864], "ICOHP_eV": [-5.61, -5.85], "ICOBI": [0.593, 0.605]}}, {"atoms": "1 Ga, bonded to 2 Cl of the added atoms", "rise_Å": 0.09, "Bader_charge_e": [1.92, 1.82], "change_of_Löwdin_charge_e": -0.32, "back_bonds_an_atom": {"before": 4.0, "kept": 1.0, "broken": 1.0, "lost_in_the_exchange": 2.0, "new": {"O": 1.0}}, "kept_back_bonds": {"to": "O", "length_Å": [1.866, 1.848], "ICOHP_eV": [-5.34, -6.08], "ICOBI": [0.566, 0.645]}}, {"atoms": "1 lifted Ga, bonded to 4 Cl of the added atoms", "rise_Å": 4.11, "Bader_charge_e": [1.89, 1.65], "change_of_Löwdin_charge_e": -0.41, "back_bonds_an_atom": {"before": 4.0, "kept": 0.0, "broken": 1.0, "lost_in_the_exchange": 3.0}}, {"atoms": "2 In, bonded to 1 Cl of the added atoms", "rise_Å": 0.08, "Bader_charge_e": [1.92, 1.88], "change_of_Löwdin_charge_e": -0.09, "back_bonds_an_atom": {"before": 4.5, "kept": 3.5, "lost_in_the_exchange": 1.0}, "kept_back_bonds": {"to": "O", "length_Å": [2.13, 2.142], "ICOHP_eV": [-4.15, -4.06], "ICOBI": [0.503, 0.5]}}, {"atoms": "1 In, bonded to 3 Cl of the added atoms", "rise_Å": 1.49, "Bader_charge_e": [1.84, 1.77], "change_of_Löwdin_charge_e": -0.34, "back_bonds_an_atom": {"before": 4.0, "kept": 0.0, "lost_in_the_exchange": 4.0, "new": {"O": 2.0}}}, {"atoms": "4 Zn, bonded to 2 Cl of the added atoms", "rise_Å": 0.53, "Bader_charge_e": [1.29, 1.26], "change_of_Löwdin_charge_e": -0.03, "back_bonds_an_atom": {"before": 3.2, "kept": 1.5, "broken": 0.5, "lost_in_the_exchange": 1.2, "new": {"O": 0.5}}, "kept_back_bonds": {"to": "O", "length_Å": [1.969, 1.954], "ICOHP_eV": [-1.78, -1.69], "ICOBI": [0.237, 0.22]}}], "broken_back_bonds_in_the_cell": 5}, "levels_eV": {"about": "The edges are the highest filled and lowest empty levels on the mesh, from the vacuum over the top face. The whole slab's are often states of its untreated back, so the upper half's take only levels with a third or more of their weight above about the starting slab's middle, and can jump by 1 eV or more as a level crosses that share. They are a thin slab's, which may be surface states, and aren't the bulk's ionisation energy or electron affinity.", "edges": {"r²SCAN+rVV10": {"before": {"whole_slab": [-7.22, -5.3], "upper_half": [-7.22, -5.3]}, "after": {"whole_slab": [-8.27, -6.53], "upper_half": [-8.27, -5.73]}}, "HSE06": {"before": {"whole_slab": [-8.01, -4.99], "upper_half": [-8.01, -4.99]}, "after": {"whole_slab": [-8.91, -6.3], "upper_half": [-8.91, -4.96]}}}, "rise_of_the_vacuum_level_over_the_held_atoms'_potential": {"r²SCAN+rVV10": 1.41, "RPBE": 1.43, "rev-vdW-DF2": 1.29, "HSE06": 1.47}}, "other_structures": {"others_that_r²SCAN+rVV10_relaxed_to_within_0.01_to_0.2_eV_a_cell": 1, "some_with_other_sites_or_bonds (which needn't be the next lowest)": [{"r²SCAN+rVV10_energy_above_this_one_eV_a_cell": 0.51, "added_atoms": "4 Cl bonded to 1 Ga; 3 Cl bonded to 1 In; 2 Cl bonded to 2 Zn; 1 Cl bonded to 1 Ga and 1 In; 1 Cl bonded to 1 Ga and 1 Zn; 1 Cl bonded to 1 Ga and 1 Zn, with at least one of those over 0.6 Å above it; 1 Cl bonded to 1 In and 1 Zn; 1 Cl bonded to 1 In and 1 Zn, with at least one of those over 0.6 Å above it. Broken bonds of the surface's own: 2. New ones: 1."}, {"r²SCAN+rVV10_energy_above_this_one_eV_a_cell": 0.55, "added_atoms": "4 Cl bonded to 1 In; 3 Cl bonded to 1 Ga; 2 Cl bonded to 1 Ga and 1 Zn; 2 Cl bonded to 2 Zn; 1 Cl bonded to 1 In and 1 Zn; 1 Cl bonded to 1 In and 1 Zn, with at least one of those over 0.6 Å above it; 1 Cl bonded to 2 Ga. Broken bonds of the surface's own: 2. New ones: 1."}, {"r²SCAN+rVV10_energy_above_this_one_eV_a_cell": 1.98, "added_atoms": "3 Cl bonded to 1 Ga and 1 In; 3 Cl bonded to 1 Ga and 1 Zn; 2 Cl bonded to 1 Ga; 2 Cl bonded to 1 In and 1 Zn; 2 Cl bonded to 1 Zn; 1 Cl bonded to 1 In; 1 Cl bonded to 2 Zn. Broken bonds of the surface's own: 0."}]}, "structure": {"about": "Relaxed in r²SCAN+rVV10, in Cartesian Å, and without its 48 deepest atoms.", "cell": [[10.829, 0.0, 0.0], [0.318, 10.751, 0.0], [0.0, 0.0, 31.0]], "added": ["Cl 6.94 6.67 18.20", "Cl 9.06 4.79 16.04", "Cl 5.52 4.64 15.43", "Cl 7.42 7.51 14.77", "Cl 0.77 3.17 14.40", "Cl 7.63 2.08 14.19", "Cl 9.95 10.07 13.60", "Cl 10.80 6.76 13.39", "Cl 5.81 10.05 13.10", "Cl 3.75 3.23 12.80", "Cl 2.87 8.41 12.20", "Cl 5.33 6.12 11.99", "Cl 1.29 1.26 11.63", "Cl 0.94 4.74 10.88"], "others": ["Ga 7.06 5.83 16.27", "In 9.47 3.71 13.73", "Zn 7.45 6.47 12.73", "Zn 8.43 0.89 12.43", "O 8.40 4.86 12.36", "Ga 9.98 8.32 12.18", "O 8.24 7.96 11.66", "O 9.38 2.40 11.65", "Ga 7.02 9.35 11.48", "Ga 8.11 3.64 11.05", "Zn 1.81 9.89 10.93", "O 7.62 0.07 10.87", "Ga 4.58 3.23 10.87", "O 6.44 2.95 10.86", "O 10.86 9.01 10.72", "Zn 4.36 7.76 10.63", "O 6.04 8.60 10.10", "O 4.32 1.65 9.86", "In 10.58 2.11 9.82", "In 6.44 1.26 9.59", "O 4.23 4.49 9.55", "O 8.92 3.45 9.35", "O 7.23 5.73 9.24", "O 2.57 10.33 9.23", "In 2.43 5.42 9.20", "Ga 7.12 7.55 9.07", "Ga 10.25 9.33 9.05", "O 3.34 7.34 8.99", "Ga 2.86 1.25 8.79", "O 9.98 0.36 8.57", "O 1.42 2.47 8.54", "O 8.76 8.30 8.41", "Ga 8.71 5.01 8.41", "Zn 5.71 4.55 8.33", "O 10.43 5.53 8.15", "Zn 2.42 8.98 7.97", "O 6.47 2.80 7.96", "O 6.57 0.09 7.95"]}, "run_times": ["r²SCAN+rVV10 relaxation of the starting surface in our DFT code, with other functionals' single points (93 atoms): 1,005 s on 16 vCPUs (Intel Xeon).", "r²SCAN+rVV10 relaxations of a gas in our DFT code, with other functionals' single points, 7 runs (2 to 4 atoms): 89 to 800 s each on 8 vCPUs (AMD EPYC, Intel Xeon).", "relaxations with the treatment undone, on the learned potential PET-MAD-S (1.6): 112 s on 16 vCPUs (Intel Xeon Platinum 8488C).", "HSE06 single points in our DFT code, from r²SCAN+rVV10's states (93 atoms): 36 s on one H200.", "basin hopping on the learned potentials PET-MAD-XS and PET-MAD-S (1.6), 3 runs (100 atoms): 2,160 to 3,191 s each on 16 vCPUs (AMD EPYC, Intel Xeon).", "random changes to structures, with no calculation, 2 runs: 5 to 6 s each on 4 vCPUs (Intel Xeon).", "relaxations with a learned potential, and not DFT, 4 runs (100 atoms): 2 to 28 s each on one shared H100.", "r²SCAN+rVV10 relaxations of a coverage's candidates in our DFT code, with other functionals' single points, 2 runs (100 atoms): 768 to 2,327 s each on 16 vCPUs (AMD EPYC).", "r²SCAN+rVV10 relaxations of the surfaces that products leave behind, in our DFT code, with other functionals' single points (97 atoms): 1,635 s on 16 vCPUs (AMD EPYC).", "HSE06 single points in our DFT code, from r²SCAN+rVV10's states (100 atoms): 132 s on one H100."]}